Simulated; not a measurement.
{"formula": "Li4Fe3TeO12", "space_group": "P2", "property": "altermagnetism and spin splitting", "method": {"name": "r²SCAN+U (U = 2.5 eV on Fe)", "program": "dft", "known_error": "Its classing of a given order agreed with a second analysis for all 137 antiferromagnets in our tests, so it is as sure as the calculated order and structure."}, "notes": ["These values belong to the calculated collinear order, which may well not be the real one, and another order would have others.", "The values leave out spin–orbit coupling.", "The remaining notes are on the crystal's structure and ground state.", "In our tests on oxides, the gap in r²SCAN with a U missed measured ones by 0.5 eV on average, and was about as often too wide as too narrow.", "r²SCAN+U can choose the wrong magnetic order, or give one to a crystal that really has none."], "caution": "The crystal's structure or ground state is in some doubt; see the notes after the results.", "structure": {"cell": {"a": 4.814, "b": 8.173, "c": 4.894, "beta": 92.53}, "sites": [["Li", "1a", 0, 0, 0], ["Li", "1b", 0, 0.4132, 0.5], ["Li", "1c", 0.5, 0.8712, 0], ["Li", "1d", 0.5, 0.5217, 0.5], ["Fe", "1a", 0, 0.6089, 0], ["Fe", "1b", 0, 0.7912, 0.5], ["Fe", "1c", 0.5, 0.3126, 0], ["Te", "1d", 0.5, 0.1064, 0.5], ["O", "2e", 0.1915, 0.7826, 0.1899], ["O", "2e", 0.1999, 0.6298, 0.6867], ["O", "2e", 0.243, 0.4668, 0.1533], ["O", "2e", 0.2545, 0.9504, 0.6601], ["O", "2e", 0.2861, 0.1264, 0.1731], ["O", "2e", 0.3003, 0.2893, 0.6746]], "relaxed_in": "r²SCAN+U (U = 2.5 eV on Fe)", "starting_structure": "a calculated one from the Alexandria database"}, "values": {"is_altermagnet": false, "largest_spin_moment_within_a_sphere_μB": 3.28}, "ground_state": {"method": "r²SCAN+U", "program": "dft", "energy_above_hull_meV_per_atom": 132, "magnetic_order": "antiferromagnetic", "kind_of_order_is_decided_in_this_method": false}, "notes_on_the_results": {"notes": ["In the calculated order, spins are opposed in all of the Fe1–Fe2 pairs at 2.86 Å and in all of the Fe1–Fe3 pairs at 3.41 Å. An element's sites are numbered as they come in the structure. The real crystal's pattern can be another.", "It isn't an altermagnet, since a translation takes one spin's atoms to the other's, which makes the two spins' bands the same at every k-point. None of the orders that were searched is one.", "The remaining notes are on the crystal's structure and ground state.", "The magnetic order is undecided, since the lowest states are too close to rank with confidence.", "The gap depends on the order: in r²SCAN+U and on the same k-points, another state, with a net moment of 4.0 μB per formula unit, has a gap that is 0.12 eV narrower."]}}